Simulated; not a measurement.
{"formula": "MgAgAl2", "space_group": "Cmcm", "property": "plasma frequency and Fermi velocity", "method": {"name": "r²SCAN", "program": "The DFT code and BoltzTraP2 26.3.1", "known_error": "In our tests on 28 metals, its plasma frequencies missed the measured ones by 13% in the median and were mostly too high, most of all in the magnets Fe and FeSn, at 1.7 and 2.6 times the measured."}, "notes": ["BoltzTraP2 interpolated the bands from 642 irreducible k-points. The sums over the Fermi surface are at 300 K, without spin–orbit coupling. The plasma frequency is Drude's, unscreened. All electrons are taken to have one mean free path λ, which isn't calculated. Correlations that make electrons heavier are left out."], "values": {"plasma_frequency_eV": 6.19, "rms_fermi_velocity_1e5_m_per_s": 9.7, "resistivity_times_mean_free_path_1e-16_ohm_m2": 13.4, "lowest_plasma_frequency_eV": 5.18, "highest_plasma_frequency_eV": 6.68, "resistivity_times_mean_free_path_along_best_axis_1e-16_ohm_m2": 11.7, "resistivity_times_mean_free_path_along_worst_axis_1e-16_ohm_m2": 17.8}, "structure": {"cell": {"a": 4.229, "b": 9.461, "c": 7.293}, "sites": [["Mg", "4c", 0, 0.0728, 0.25], ["Ag", "4c", 0, 0.7851, 0.25], ["Al", "8f", 0, 0.363, 0.0553]], "relaxed_in": "r²SCAN", "starting_structure": "a calculated one from the Alexandria database"}, "ground_state": {"method": "r²SCAN", "program": "dft", "energy_above_hull_meV_per_atom": 35, "magnetic_order": "none"}, "notes_on_the_results": {"notes": ["The plasma frequency is 6.68 eV along c, 6.60 along a and 5.18 along b, with a root mean square of 6.19. On their own k-mesh, these sums have 0.28 states per eV and atom at the Fermi level.", "The resistivity times λ is 11.7 × 10⁻¹⁶ Ω m² along a, 12.1 along c and 17.8 along b, with a harmonic mean of 13.4."]}, "run_times": {"this_property": ["r²SCAN single point with band energies (8 atoms, 400 k-points, bands at 102 k-points): 7 s on 4 vCPUs (AMD EPYC).", "r²SCAN single point with band energies, 4 runs (8 atoms, 400 k-points): from 5 s (bands at 320 k-points) to 11 s (bands at 642 k-points) on 16 vCPUs (AMD EPYC), summing to 32 s.", "BoltzTraP2, band interpolation and Boltzmann transport, 3 runs (8 atoms, 4 bands): from 8 s (264 irreducible k-points) to 14 s (642 irreducible k-points) on 4 vCPUs (Intel Xeon), summing to 31 s.", "Together these used 11 vCPU-minutes."]}}